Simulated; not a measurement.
{"formula": "Ti6AuSn", "space_group": "Pm-3", "property": "Mössbauer parameters", "of": {"nucleus": "119Sn"}, "method": {"name": "r²SCAN", "program": "dft", "known_error": "In our tests its isomer shifts missed 27 measured ones by 0.12 mm/s on average, and its splittings were typically a quarter off, and too large for tin(II)."}, "notes": ["The parameters are for atoms at rest. Velocities are for the γ ray of 23.87 keV. The splitting has the sign of eQVzz, for the excited level's tabulated quadrupole moment Q of −132 mb (Stone, IAEA, INDC(NDS)-0833, 2021).", "The hyperfine field rests on the calculated magnetic order, leaves out its orbital and dipolar parts, and isn't given as a value. At Sb in Pd₂MnSb it was 15% too large (Phys. Rev. C 13, OSTI 7362589).", "The isomer shift is against CaSnO₃ or SnO₂, from the density at the nucleus by a straight line that is fitted to the measured shifts of 27 sites. How well it ranks similar crystals hasn't been tested.", "Spin–orbit coupling is left out, which can move the gradients at and beside Au and Sn. In our tests it moved some heavy elements' by next to nothing, and Bi's in Bi₂Se₃ by over half.", "The gradients are those of the magnetic state, whose order, uneven filling of the orbitals or slight distortion can give a site a gradient or an asymmetry that the structure's symmetry forbids."], "caution": "The crystal's structure or ground state is in some doubt; see the notes after the results.", "structure": {"cell": {"a": 5.153}, "sites": [["Ti", "6f", 0.2431, 0, 0.5], ["Au", "1a", 0, 0, 0], ["Sn", "1b", 0.5, 0.5, 0.5]], "relaxed_in": "r²SCAN", "starting_structure": "a calculated one from the Open Quantum Materials Database"}, "values": {"sites": {"Sn": {"isomer_shift_mm_per_s": 1.55, "quadrupole_splitting_mm_per_s": 0.03, "Vzz_1e21_V_per_m2": -0.32, "asymmetry": 0.55, "Vzz_axis": "along ⟨100⟩", "contact_hyperfine_field_T": null}}}, "ground_state": {"method": "r²SCAN", "program": "dft", "energy_above_hull_meV_per_atom": 10, "magnetic_order": "antiferromagnetic"}, "notes_on_the_results": {"notes": ["At Sn the calculation gives a contact hyperfine field of zero.", "By Löwdin's projections, Sn's valence shell holds 1.36 s and 3.46 p electrons, of which the p orbital along the axis of Vzz holds 1.15 electrons, and the two across it 1.15 each on average. These counts move charge from anions to cations, so they compare only between sites with like neighbours, and to about 0.03 electron. In our tests an imbalance of under 0.2 electron followed the gradient poorly. In a few test crystals an s electron was worth about +3.6 mm/s of shift, and a p electron −0.4.", "The structure's symmetry would allow no gradient at Sn, but the magnetic order, or a distortion too slight to be shown, breaks that symmetry.", "The remaining notes are on the crystal's structure and ground state.", "Only some starts reach its moments, and DFT often gives such a metal moments that the real one lacks, so this one's may not be real.", "In its magnetic order, a distortion strains the crystal by up to 0.2%, which is averaged out in the structure that is given."]}, "run_times": {"this_property": ["r²SCAN single point with electric field gradients, 2 runs (16 atoms, spin-polarised): 50 s (320 k-points) and 77 s (700 k-points) on 16 vCPUs (AMD EPYC).", "r²SCAN single point (16 atoms, 432 k-points, spin-polarised): 74 s on 16 vCPUs (AMD EPYC).", "Together these used 54 vCPU-minutes."]}}